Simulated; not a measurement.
{"formula": "C12H18O2", "space_group": "P-1", "property": "orbital make-up of the electronic states", "method": {"name": "r²SCAN+rVV10, with Löwdin's projections of the states", "program": "our DFT code", "known_error": "In our tests on 61 crystals, our DFT code and VASP agreed within 0.05 eV on a centre and 1 point on a share nine times in ten, but another choice of orbitals often changes a share by 10 to 60% of itself, and typically moves a centre by 0.1 eV, or by 0.3 for an early metal's d and 0.7 for a metal's p."}, "notes": ["Our DFT code projects the states on free atoms' orbitals, made orthogonal by Löwdin's method, and our own script averages over energy, so counts and shares are approximate.", "A shell's centre is the mean energy of the middle 80% of its filled states, over all its element's atoms, and its marks are the means around their 10% and 90% points. Its count includes its share of the bonds, so a formally empty shell has one too.", "What a shell has below the lowest energy that is counted, as in the 2s bands of N, O and F, is left out, so its count can be short.", "Energies are from the valence-band top, and states are counted down to −12 eV. A shell may have gaps between its marks, so its centre is a mean and needn't be a level. Weight in a distant band can pull a mark far out, and the centre too.", "The shares of the highest filled and the lowest empty state are means over any states that are degenerate with them. Those within 0.3 eV can differ, since a flatter band nearby can outweigh that state.", "The rest of the states lies in shells that aren't named, such as most elements' outer s, or in no orbital, as between the atoms.", "The remaining notes are on the crystal's structure and ground state.", "In a crystal of molecules, the gap in r²SCAN+rVV10 was typically 35 to 45% narrower than by G₀W₀ in our tests."], "values": {"filled_shells": {"C 2p": {"electrons_per_atom": 2.9, "centre_eV": -4.62, "lower_mark_eV": -8.4, "upper_mark_eV": -2.2}, "H 1s": {"electrons_per_atom": 0.7, "centre_eV": -4.82, "lower_mark_eV": -9.4, "upper_mark_eV": -2.3}, "O 2p": {"electrons_per_atom": 4.6, "centre_eV": -3.41, "lower_mark_eV": -6.8, "upper_mark_eV": -0.2}}, "shares_within_0.3_eV_of_the_valence_band_top_percent": {"O 2p": 60, "C 2p": 32, "H 1s": 5, "the rest": 3}, "shares_within_0.3_eV_of_the_conduction_band_bottom_percent": {"C 2p": 54, "O 2p": 30, "H 1s": 8, "the rest": 8}, "shares_of_the_highest_filled_state_percent": {"O 2p": 59, "C 2p": 33, "H 1s": 5, "the rest": 3}, "shares_of_the_lowest_empty_state_percent": {"C 2p": 55, "O 2p": 30, "H 1s": 7, "the rest": 8}}, "structure": {"cell": {"a": 5.174, "b": 6.409, "c": 15.589, "alpha": 80.94, "beta": 86.18, "gamma": 71.06}, "sites": [["C", "2i", 0.0047, 0.0658, 0.3611], ["C", "2i", 0.01, 0.8951, 0.2225], ["C", "2i", 0.0464, 0.6872, 0.6805], ["C", "2i", 0.0585, 0.6238, 0.849], ["C", "2i", 0.1465, 0.8782, 0.3071], ["C", "2i", 0.152, 0.9638, 0.141], ["C", "2i", 0.2104, 0.6255, 0.763], ["C", "2i", 0.2063, 0.1857, 0.141], ["C", "2i", 0.2115, 0.5649, 0.6074], ["C", "2i", 0.2747, 0.9323, 0.5996], ["C", "2i", 0.3532, 0.243, 0.0571], ["C", "2i", 0.3873, 0.7084, 0.564], ["H", "2i", -0.0085, 0.5322, 0.1431], ["H", "2i", 0.0297, -0.0273, 0.0851], ["H", "2i", 0.0681, 0.5563, 0.5606], ["H", "2i", 0.147, 0.3466, 0.3048], ["H", "2i", 0.1425, 0.0419, 0.4149], ["H", "2i", 0.146, 0.7203, 0.3458], ["H", "2i", 0.2017, 0.6072, 0.9], ["H", "2i", 0.233, 0.2545, 0.0004], ["H", "2i", 0.2575, 0.0773, 0.5501], ["H", "2i", 0.3495, 0.8325, 0.1371], ["H", "2i", 0.3409, 0.1673, 0.1947], ["H", "2i", 0.3318, 0.3946, 0.632], ["H", "2i", 0.3588, 0.8704, 0.2937], ["H", "2i", 0.3728, 0.7311, 0.4933], ["H", "2i", 0.406, 0.9397, 0.6503], ["H", "2i", 0.3855, 0.4036, 0.0561], ["H", "2i", 0.3971, 0.3726, 0.4207], ["H", "2i", 0.4486, 0.8838, 0.9488], ["O", "2i", 0.2043, 0.1454, 0.7793], ["O", "2i", 0.4598, 0.568, 0.7605]], "relaxed_in": "r²SCAN+rVV10", "starting_structure": "a measured one from the Crystallography Open Database"}, "ground_state": {"method": "r²SCAN+rVV10", "program": "our DFT code", "energy_above_hull_meV_per_atom": 116, "magnetic_order": "none"}, "notes_on_the_results": {"notes": ["The remaining notes are on the crystal's structure and ground state.", "Its volume ends 10% smaller than in the measured structure from which it began. The calculation leaves out thermal and zero-point expansion."]}, "run_times": {"this_property": ["Our DFT code, r²SCAN+rVV10 single point with density of states (64 atoms, 75 k-points, 480-point k-mesh for the density of states): 2.2 min on 16 vCPUs (AMD EPYC)."]}}